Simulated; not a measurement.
{"formula": "BaPbSn2Se4", "space_group": "P2/m", "property": "spin–orbit splittings at the band edges", "method": {"name": "r²SCAN with spin–orbit coupling", "program": "dft", "known_error": "In our tests on 11 semiconductors with no atom heavier than tellurium, r²SCAN's split-off energies were typically 5% under the measured ones (in Carrier and Wei, arXiv:cond-mat/0403409), while its gaps are usually too narrow, and its spin splittings have had only one test against measurement (Sakano et al., arXiv:1205.3005)."}, "notes": ["The bands, and so the gap, were made self-consistent with spin–orbit coupling, with no atom moved.", "The crystal has an inversion, which with time reversal keeps every level twofold, so no band's spins are split.", "Coordinates of k are in the reciprocal axes of the conventional cell.", "The remaining notes are on the crystal's structure and ground state.", "The ground state's two gaps alone don't show whether spin–orbit coupling has inverted the bands.", "Without spin–orbit coupling, the gap in r²SCAN+rVV10 of a compound of Pb, Bi or Po can be far wider than the real one, as it is in PbTe and Bi₂Te₃.", "With spin–orbit coupling a gap in r²SCAN+rVV10 is usually too narrow, unless the bands are inverted, so it needn't be nearer the real one than the gap without."], "caution": "Some of these results are doubtful; see the notes after them.", "values": {"r²SCAN_gap_without_the_coupling_eV": 0.58, "r²SCAN_gap_with_the_coupling_eV": 0.16, "valence_top_at": "Γ", "conduction_bottom_at": "zone-boundary point k = (0.5, 0.5, −0.5)", "valence_spin_splitting_meV": 0, "valence_spin_splitting_coefficient_α_eV_Å": 0, "conduction_spin_splitting_meV": 0, "conduction_spin_splitting_coefficient_α_eV_Å": 0}, "structure": {"cell": {"a": 7.572, "b": 4.376, "c": 7.612, "beta": 109.3}, "sites": [["Ba", "1a", 0, 0, 0], ["Pb", "1e", 0.5, 0.5, 0], ["Sn", "1f", 0, 0.5, 0.5], ["Sn", "1g", 0.5, 0, 0.5], ["Se", "2m", 0.2519, 0, 0.7378], ["Se", "2n", 0.2611, 0.5, 0.267]], "relaxed_in": "r²SCAN+rVV10", "starting_structure": "a calculated one from the Alexandria database"}, "ground_state": {"method": "r²SCAN+rVV10", "program": "dft", "energy_above_hull_meV_per_atom": 80, "magnetic_order": "none"}, "notes_on_the_results": {"notes": ["In so narrow a gap the coupling may have inverted the bands, which this calculation doesn't check.", "Without the coupling, the conduction edge at the zone-boundary point k = (0.5, 0.5, −0.5) has three levels within 987 meV. With it, the second pair of levels there lies 855 meV higher than the first, and the third 1.52 eV higher. The closest fit to one threefold level has a split-off energy of 975 meV. That doesn't count as a value, since levels so far apart may be unrelated, and fit by chance.", "Without the coupling, the valence edge isn't a threefold level that lies clear of the other bands, so it gets no split-off energy."]}, "run_times": {"this_property": ["r²SCAN single point, 2 runs (8 atoms): 14 s (48 k-points) and 25 s (144 k-points) on 4 vCPUs (Intel Xeon).", "r²SCAN single point with band energies (8 atoms, 96 k-points, bands at 134 k-points): 18 s on 16 vCPUs (Intel Xeon).", "r²SCAN single point with band energies (8 atoms, 96 k-points, bands at 10 k-points): 14 s on 4 vCPUs (Intel Xeon).", "r²SCAN+SOC single point with band energies (8 atoms, 54 k-points, with a search for the band edges over many further k-points): 29 s on 16 vCPUs (AMD EPYC).", "Together these used 16 vCPU-minutes."]}}